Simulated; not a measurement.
{"formula": "K10PbHf3Mo12O48", "space_group": "R-3", "property": "electric field gradients and quadrupole couplings", "method": {"name": "r²SCAN", "program": "dft", "known_error": "In our tests on 74 crystals, 83 quadrupole couplings of various elements lay typically 10% from the measured ones, and within 25% four times in five, though small ones can be far off."}, "notes": ["The gradients are for atoms at rest. Vzz is the tensor's principal value of largest size. A coupling is the size of eQVzz/h, for the isotope's tabulated quadrupole moment Q (Stone, IAEA, INDC(NDS)-0833, 2021). A site's number counts its element's sites in the structure's order.", "Spin–orbit coupling is left out, which can move the gradients at and beside Pb and Hf. In our tests it moved some heavy elements' by next to nothing, and Bi's in Bi₂Se₃ by over half.", "We haven't compared a gradient at Pb with measurement, so the known error doesn't cover it.", "The remaining notes are on the crystal's structure and ground state.", "In a wide-gap oxide of Ti, V, Nb, Ta, Mo or W, the gap in r²SCAN is typically 0 to 15% below the measured edge of absorption, by our tests."], "caution": "Some of these results are doubtful; see the notes after them.", "values": {"sites": {"K1": {"Vzz_1e21_V_per_m2": 1.82, "asymmetry": 0.0, "Vzz_axis": "along c", "isotope": "39K", "quadrupole_coupling_size_MHz": 2.65, "highest_NQR_line_MHz": 1.32}, "K2": {"Vzz_1e21_V_per_m2": -0.133, "asymmetry": 0.0, "Vzz_axis": "along c", "isotope": "39K", "quadrupole_coupling_size_MHz": 0.193, "highest_NQR_line_MHz": 0.097}, "K3": {"Vzz_1e21_V_per_m2": -1.61, "asymmetry": 0.67, "Vzz_axis": "at 16° to its shortest bond (to O)", "isotope": "39K", "quadrupole_coupling_size_MHz": 2.34, "highest_NQR_line_MHz": 1.26}, "Pb": {"Vzz_1e21_V_per_m2": -16.0, "asymmetry": 0.0}, "Hf1": {"Vzz_1e21_V_per_m2": 2.71, "asymmetry": 0.0, "isotope": "177Hf", "quadrupole_coupling_size_MHz": 221, "highest_NQR_line_MHz": 47.4}, "Hf2": {"Vzz_1e21_V_per_m2": -0.23, "asymmetry": 0.0, "isotope": "177Hf", "quadrupole_coupling_size_MHz": 19.1, "highest_NQR_line_MHz": 4.1}, "Mo1": {"Vzz_1e21_V_per_m2": 2.94, "asymmetry": 0.93, "isotope": "95Mo", "quadrupole_coupling_size_MHz": 1.57, "highest_NQR_line_MHz": 0.419}, "Mo2": {"Vzz_1e21_V_per_m2": -2.2, "asymmetry": 0.86, "isotope": "95Mo", "quadrupole_coupling_size_MHz": 1.17, "highest_NQR_line_MHz": 0.317}, "O1": {"Vzz_1e21_V_per_m2": -1.56, "asymmetry": 0.89, "isotope": "17O", "quadrupole_coupling_size_MHz": 0.968, "highest_NQR_line_MHz": 0.26}, "O2": {"Vzz_1e21_V_per_m2": -2.31, "asymmetry": 0.28, "isotope": "17O", "quadrupole_coupling_size_MHz": 1.43, "highest_NQR_line_MHz": 0.422}, "O3": {"Vzz_1e21_V_per_m2": -1.59, "asymmetry": 0.92, "isotope": "17O", "quadrupole_coupling_size_MHz": 0.983, "highest_NQR_line_MHz": 0.263}, "O4": {"Vzz_1e21_V_per_m2": -2.49, "asymmetry": 0.19, "isotope": "17O", "quadrupole_coupling_size_MHz": 1.54, "highest_NQR_line_MHz": 0.459}, "O5": {"Vzz_1e21_V_per_m2": -2.27, "asymmetry": 0.57, "isotope": "17O", "quadrupole_coupling_size_MHz": 1.41, "highest_NQR_line_MHz": 0.4}, "O6": {"Vzz_1e21_V_per_m2": 3.28, "asymmetry": 0.67, "isotope": "17O", "quadrupole_coupling_size_MHz": 2.03, "highest_NQR_line_MHz": 0.566}, "O7": {"Vzz_1e21_V_per_m2": 3.39, "asymmetry": 0.35, "isotope": "17O", "quadrupole_coupling_size_MHz": 2.1, "highest_NQR_line_MHz": 0.615}, "O8": {"Vzz_1e21_V_per_m2": 3.25, "asymmetry": 0.85, "isotope": "17O", "quadrupole_coupling_size_MHz": 2.01, "highest_NQR_line_MHz": 0.546}}}, "structure": {"cell": {"a": 10.66, "c": 38.06}, "sites": [["K", "6c", 0, 0, 0.1185], ["K", "6c", 0, 0, 0.348], ["K", "18f", 0.0208, 0.4016, 0.2525], ["Pb", "3a", 0, 0, 0], ["Hf", "3b", 0, 0, 0.5], ["Hf", "6c", 0, 0, 0.251], ["Mo", "18f", 0.0121, 0.3707, 0.3695], ["Mo", "18f", 0.0277, 0.6054, 0.863], ["O", "18f", 0.0101, 0.3064, 0.6575], ["O", "18f", 0.0198, 0.7648, 0.153], ["O", "18f", 0.0078, 0.8366, 0.9538], ["O", "18f", 0.0265, 0.7493, 0.8833], ["O", "18f", 0.0302, 0.2296, 0.3877], ["O", "18f", 0.0668, 0.1805, 0.4686], ["O", "18f", 0.062, 0.1791, 0.7184], ["O", "18f", 0.0771, 0.1825, 0.2189]], "relaxed_in": "r²SCAN", "starting_structure": "a calculated one from the Materials Project"}, "ground_state": {"method": "r²SCAN", "program": "dft", "energy_above_hull_meV_per_atom": 12, "magnetic_order": "none"}, "notes_on_the_results": {"notes": ["Where the asymmetry is near 1, Vzz's sign and axis say little."]}, "run_times": {"this_property": ["r²SCAN single point with electric field gradients (74 atoms, 36 k-points): 61 s on 16 vCPUs (Intel Xeon)."]}}